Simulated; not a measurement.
{"material": "LaAl₀.₅Lu₀.₅O₃/Sr₀.₅Pb₀.₅Zr₀.₇₅Ti₀.₂₅O₃ on LaAl₀.₅Lu₀.₅O₃(001)", "family": "junctions of perovskite oxides", "design": {"substrate": "LaAl0.5Lu0.5O3", "face": "001", "first": "LaAl0.5Lu0.5O3", "second": "Sr0.5Pb0.5Zr0.75Ti0.25O3"}, "junction": "LaAl₀.₅Lu₀.₅O₃/Sr₀.₅Pb₀.₅Zr₀.₇₅Ti₀.₂₅O₃ on LaAl₀.₅Lu₀.₅O₃(001)", "structure": "perovskite", "substrate": "LaAl₀.₅Lu₀.₅O₃", "face": "(001)", "method": {"program": "dft", "version": "0.2.0 for most permittivities and relaxations of superlattices", "settings": "PAW at 520 eV. Each layer is relaxed in r²SCAN as a strained bulk crystal. Its band edges are those of a dielectric-dependent hybrid, which is PBE0 with its share of exact exchange set once to the inverse of the layer's electronic permittivity in r²SCAN. r²SCAN adds the shifts from a finer k-mesh and from spin–orbit coupling. The potentials at the atoms of an r²SCAN superlattice line up the two layers, whose middles are held while the interfaces relax, and the barriers are the mean of its two interfaces'."}, "check_against_measurements": {"summary": "The barrier for holes was compared with five measured junctions (Schafranek et al., 2011; Treske et al., 2015; Baniecki et al., 2017; Kim et al., 2019; Hoffmann et al., 2026), which are too few for a verdict. Two of the five are photoemission values that their authors think 0.3 and 0.4 eV too small, and two more junctions were left out since laboratories disagree. Its mean error was 0.58 eV in a value, more than the measured values' mean size of 0.34 eV, and 0.43 eV in a change between two junctions, which beats predicting no change (0.73 eV) only through one of the five. Two barriers calculated as 1.1 eV were measured as 0.16 and 0.30 eV, and one calculated as −0.54 eV as 0.15 eV. HSE06, which hadn't been chosen beforehand, did better on the same five, with 0.37 eV in a value and 0.16 eV in a change. The barrier for electrons did worse than predicting no change, with a mean error of 1.2 eV on six junctions, whose values were derived from valence offsets and gaps, or from tunnelling fits that their authors call underestimates (Kim et al., 2017 and 2019; Cho et al., 2021). Alloys and the gaps are unchecked.", "properties": {"barrier for holes": {"bar": "missed, with too few cases, an error in a change of 0.43 eV, against a bar of 0.35 and 0.73 for predicting no change, and an error in a value of 0.58 eV, against a bar of 0.17", "least_change_taken_as_resolved": "0.75 eV"}}, "failed": {"barrier for electrons": "an error in a change of 0.83 eV, against a bar of 0.13 and 0.27 for predicting no change"}}, "warnings": "An alloy is one small ordered cell, the interfaces are undoped, and the atoms don't vibrate. Whether a layer could be grown, or would relax its strain, separate or take another structure, is untested. Each bulk layer keeps a centre of inversion, so a ferroelectric is calculated unpolarised. The superlattice's free planes can polarise. In five junctions with a titanate, barring their moves in the plane changed the r²SCAN line-up by up to 0.05 eV. Relaxed in the DFT code's r²SCAN, eleven alloys' lattice constants lay from 0.1% below to 0.8% above the interpolated ones, so an alloy's strains can be out by that much. Two B cations in equal amounts are in rock-salt order, whose gap may be far from a random alloy's. The layers share an AO plane at one interface and a BO₂ plane at the other, and the barriers are the mean of the two. Those planes leave no charge even where the cations' valences differ, so any electron gas is left out.", "definitions": "The barrier for electrons is the second layer's conduction edge less the first's, and that for holes is the first's valence edge less the second's. Of the four methods, the last is the result, and the only one that the check against measurements speaks of. The substrate only sets the lattice in the plane. Strain is positive under tension, against a lattice that in an alloy is interpolated linearly between calculated ones.", "barriers_from_the_first_layer_into_the_second_eV": {"r²SCAN": {"electrons": -2.092, "holes": -0.132}, "HSE06": {"electrons": -2.143, "holes": -0.573}, "dielectric-dependent hybrid": {"electrons": -2.302, "holes": -0.74}, "that hybrid with spin–orbit coupling": {"electrons": -2.312, "holes": -0.627}}, "calculated_alignment": "straddling (type I)", "layers": [{"material": "LaAl₀.₅Lu₀.₅O₃", "is_an_ordered_model_of_an_alloy": true, "strains_along_the_cell_vectors_in_the_plane_percent": [0.0, 0.0], "principal_strains_in_the_plane_percent": [0.0, 0.0], "strain_along_the_growth_percent": 0.48, "mean_bonds_A": {"Al–O": 1.932, "Lu–O": 2.178}, "warning": "The spin–orbit shift of a valence edge with Lu 4f in it is r²SCAN's, and is too large. In LaLuO₃ the DFT code gives 0.21 eV in r²SCAN, and 0.04 eV in the hybrid itself.", "mean_B_O_B_angles_degrees": {"in the plane": 153.1, "across the plane": 151.6}, "electronic_permittivity_r2scan": 4.41, "share_of_exact_exchange": 0.227, "orbitals_of_the_edges_r2scan": {"valence": {"O 2p": 0.799, "Lu 4f": 0.163, "La 5p": 0.017, "La 5d": 0.013}, "conduction": {"O 2s": 0.009, "O 2p": 0.01, "Lu 5d": 0.11, "La 5d": 0.158, "La 4f": 0.71}}, "gap_eV": {"r²SCAN": 4.754, "HSE06": 6.086, "dielectric-dependent hybrid": 6.621, "that hybrid with spin–orbit coupling": 6.499}, "structure_before_relaxing_A": {"symbols": ["O", "O", "O", "O", "O", "O", "O", "O", "O", "O", "O", "O", "Al", "Lu", "Lu", "Al", "La", "La", "La", "La"], "cell": [[5.639, 0.0, 0.0], [0.0, 5.639, 0.0], [0.0, 0.0, 7.974]], "positions": [[1.268775, 1.550725, -0.199369], [4.088275, 1.268775, 0.199369], [1.550725, 4.370225, -0.199369], [4.370225, 4.088275, 0.199369], [0.281923, 0.0, 1.9935], [2.537577, 2.8195, 1.9935], [1.268775, 1.550725, 4.186369], [4.088275, 1.268775, 3.787631], [1.550725, 4.370225, 4.186369], [4.370225, 4.088275, 3.787631], [-0.281923, 0.0, 5.9805], [3.101423, 2.8195, 5.9805], [0.0, 0.0, 0.0], [2.8195, 2.8195, 0.0], [0.0, 0.0, 3.987], [2.8195, 2.8195, 3.987], [2.8195, 0.0, 1.9935], [0.0, 2.8195, 1.9935], [2.8195, 0.0, 5.9805], [0.0, 2.8195, 5.9805]]}, "structure_after_relaxing_A": {"symbols": ["O", "O", "O", "O", "O", "O", "O", "O", "O", "O", "O", "O", "Al", "Lu", "Lu", "Al", "La", "La", "La", "La"], "cell": [[5.639, 0.0, 0.0], [0.0, 5.639, 0.0], [0.082983, 0.0, 8.012117]], "positions": [[1.183431, 1.541755, 7.634683], [4.129536, 1.122831, 0.372074], [1.592446, 4.516169, 7.640042], [4.538552, 4.097245, 0.377434], [0.51026, 0.115535, 1.875644], [2.350731, 2.935035, 2.130415], [1.351528, 1.696669, 4.378133], [3.96144, 1.277745, 3.628624], [1.760543, 4.361255, 4.383492], [4.370455, 3.942331, 3.633984], [5.211723, -0.115535, 6.136473], [3.371252, 2.703965, 5.881702], [0.0, -0.0, 0.0], [2.8195, 2.8195, -0.0], [0.041491, -0.0, 4.006058], [2.860991, 2.8195, 4.006058], [2.891941, -0.182514, 2.016633], [-0.03095, 2.636986, 1.989425], [2.830042, 0.182514, 5.995484], [0.113933, 3.002014, 6.022691]]}}, {"material": "Sr₀.₅Pb₀.₅Zr₀.₇₅Ti₀.₂₅O₃", "is_an_ordered_model_of_an_alloy": true, "strains_along_the_cell_vectors_in_the_plane_percent": [-2.07, -2.07], "principal_strains_in_the_plane_percent": [-2.07, -2.07], "strain_along_the_growth_percent": 2.24, "mean_bonds_A": {"Zr–O": 2.084, "Ti–O": 1.975}, "mean_B_O_B_angles_degrees": {"in the plane": 157.6, "across the plane": 166.7}, "electronic_permittivity_r2scan": 5.38, "share_of_exact_exchange": 0.186, "orbitals_of_the_edges_r2scan": {"valence": {"O 2p": 0.756, "Pb 6s": 0.235}, "conduction": {"O 2p": 0.014, "Zr 4d": 0.263, "Ti 3d": 0.711, "Pb 6p": 0.008}}, "gap_eV": {"r²SCAN": 2.531, "HSE06": 3.371, "dielectric-dependent hybrid": 3.579, "that hybrid with spin–orbit coupling": 3.56}, "structure_before_relaxing_A": {"symbols": ["O", "O", "O", "O", "O", "O", "O", "O", "O", "O", "O", "O", "Zr", "Zr", "Zr", "Ti", "Sr", "Pb", "Sr", "Pb"], "cell": [[5.639, 0.0, 0.0], [0.0, 5.639, 0.0], [0.0, 0.0, 8.245674]], "positions": [[1.268775, 1.550725, -0.206143], [4.088275, 1.268775, 0.206143], [1.550725, 4.370225, -0.206143], [4.370225, 4.088275, 0.206143], [0.281949, 0.0, 2.061419], [2.537551, 2.8195, 2.061419], [1.550725, 1.268775, 4.32898], [4.370225, 1.550725, 3.916694], [1.268775, 4.088275, 4.32898], [4.088275, 4.370225, 3.916694], [-0.281949, 0.0, 6.184256], [3.101449, 2.8195, 6.184256], [0.0, 0.0, 0.0], [2.8195, 2.8195, 0.0], [0.0, 0.0, 4.122837], [2.8195, 2.8195, 4.122837], [2.8195, 0.0, 2.061419], [0.0, 2.8195, 2.061419], [2.8195, 0.0, 6.184256], [0.0, 2.8195, 6.184256]]}, "structure_after_relaxing_A": {"symbols": ["O", "O", "O", "O", "O", "O", "O", "O", "O", "O", "O", "O", "Zr", "Zr", "Zr", "Ti", "Sr", "Pb", "Sr", "Pb"], "cell": [[5.639, 0.0, 0.0], [0.0, 5.639, 0.0], [-0.052532, -0.033171, 8.325054]], "positions": [[0.991849, 1.74396, 8.311539], [3.859963, 1.043513, 0.185807], [1.726504, 4.562317, 8.139247], [4.594619, 3.861869, 0.013515], [0.164693, -0.17781, 2.086912], [2.610836, 2.947941, 2.139758], [1.604288, 1.264235, 4.176534], [4.272037, 1.558404, 3.95189], [1.314431, 4.047425, 4.373164], [3.982179, 4.341594, 4.14852], [5.421775, 0.144639, 6.238142], [2.975632, 2.657888, 6.185296], [0.0, 0.0, 0.0], [2.8195, 2.8195, -0.0], [-0.026266, -0.016585, 4.162527], [2.793234, 2.802915, 4.162527], [2.794325, -0.018417, 2.184531], [0.071549, 2.857201, 2.1048], [2.792142, -0.014754, 6.140522], [-0.124081, 2.748629, 6.220253]]}}], "superlattice": {"thicknesses_A": {"LaAl₀.₅Lu₀.₅O₃": 22.0, "Sr₀.₅Pb₀.₅Zr₀.₇₅Ti₀.₂₅O₃": 27.1}, "atoms_held": [1, 3, 6, 8, 11, 14, 17, 20, 23, 26, 29, 31, 34, 36, 39, 42, 45, 48, 51, 53, 56, 59, 63, 66, 70, 73, 76, 79, 82, 85, 89, 92, 95, 98, 102, 105, 108, 111, 115, 118], "structure_before_relaxing_A": {"symbols": ["O", "O", "O", "O", "O", "O", "O", "O", "O", "O", "O", "O", "O", "O", "O", "O", "O", "O", "O", "O", "O", "O", "O", "O", "O", "O", "O", "O", "O", "O", "O", "O", "O", "Al", "Al", "Al", "Lu", "Lu", "Lu", "Lu", "Lu", "Al", "Al", "Al", "La", "La", "La", "La", "La", "La", "La", "La", "La", "La", "La", "O", "O", "O", "O", "O", "O", "O", "O", "O", "O", "O", "O", "O", "O", "O", "O", "O", "O", "O", "O", "O", "O", "O", "O", "O", "O", "O", "O", "O", "O", "O", "O", "O", "O", "O", "O", "O", "O", "O", "Zr", "Zr", "Zr", "Zr", "Zr", "Zr", "Zr", "Zr", "Zr", "Zr", "Ti", "Ti", "Ti", "Sr", "Sr", "Sr", "Pb", "Pb", "Pb", "Sr", "Sr", "Sr", "Sr", "Pb", "Pb", "Pb"], "cell": [[5.639, 0.0, 0.0], [0.0, 5.639, 0.0], [0.057474, -0.107806, 49.089747]], "positions": [[1.157922, 1.433949, 48.712313], [1.183431, 1.541755, 7.634683], [1.266414, 1.541755, 15.6468], [4.212519, 1.122831, 8.384191], [4.295502, 1.122831, 16.396308], [1.566937, 4.408363, 48.717672], [1.592446, 4.516169, 7.640042], [1.675429, 4.516169, 15.652159], [4.621535, 4.097245, 8.389551], [4.704518, 4.097245, 16.401668], [0.51026, 0.115535, 1.875644], [0.593243, 0.115535, 9.887761], [0.676226, 0.115535, 17.899878], [2.350731, 2.935035, 2.130415], [2.433714, 2.935035, 10.142532], [2.516697, 2.935035, 18.154649], [1.351528, 1.696669, 4.378133], [1.434511, 1.696669, 12.39025], [1.517494, 1.696669, 20.402367], [3.96144, 1.277745, 3.628624], [4.044423, 1.277745, 11.640741], [4.127406, 1.277745, 19.652858], [1.760543, 4.361255, 4.383492], [1.843526, 4.361255, 12.395609], [1.926509, 4.361255, 20.407726], [4.370455, 3.942331, 3.633984], [4.453438, 3.942331, 11.646101], [4.536421, 3.942331, 19.658218], [5.211723, 5.523465, 6.136473], [5.294706, 5.523465, 14.14859], [3.371252, 2.703965, 5.881702], [3.454235, 2.703965, 13.893819], [3.537218, 2.703965, 21.905936], [0.0, 0.0, 0.0], [0.082983, 0.0, 8.012117], [0.165966, 0.0, 16.024234], [2.902483, 2.8195, 8.012117], [2.985466, 2.8195, 16.024234], [0.041491, 0.0, 4.006058], [0.124474, 0.0, 12.018175], [0.207457, 0.0, 20.030292], [2.860991, 2.8195, 4.006058], [2.943974, 2.8195, 12.018175], [3.026957, 2.8195, 20.030292], [2.891941, 5.456486, 2.016633], [2.974924, 5.456486, 10.02875], [3.057907, 5.456486, 18.040867], [5.60805, 2.636986, 1.989425], [0.052033, 2.636986, 10.001542], [0.135016, 2.636986, 18.013659], [2.830042, 0.182514, 5.995484], [2.913025, 0.182514, 14.007601], [0.113933, 3.002014, 6.022691], [0.196916, 3.002014, 14.034808], [0.279899, 3.002014, 22.046925], [1.259451, 1.768838, 24.10107], [1.206919, 1.735667, 32.426124], [1.154387, 1.702496, 40.751178], [4.075033, 1.03522, 24.300392], [4.022501, 1.002049, 32.625446], [3.969969, 0.968878, 40.9505], [3.859963, 1.043513, 0.185807], [1.994106, 4.587195, 23.928778], [1.941574, 4.554024, 32.253832], [1.889042, 4.520853, 40.578886], [4.809689, 3.853576, 24.1281], [4.757157, 3.820405, 32.453154], [4.704625, 3.787234, 40.778208], [4.594619, 3.861869, 0.013515], [0.379763, 5.452897, 26.201497], [0.327231, 5.419726, 34.526551], [0.274699, 5.386555, 42.851605], [2.825906, 2.939648, 26.254343], [2.773374, 2.906477, 34.579397], [2.720842, 2.873306, 42.904451], [1.819358, 1.255942, 28.291119], [1.766826, 1.222771, 36.616173], [1.714294, 1.1896, 44.941227], [4.487107, 1.550111, 28.066475], [4.434575, 1.51694, 36.391529], [4.382043, 1.483769, 44.716583], [1.529501, 4.039132, 28.487749], [1.476969, 4.005961, 36.812803], [1.424437, 3.97279, 45.137857], [4.197249, 4.333301, 28.263105], [4.144717, 4.30013, 36.588159], [4.092185, 4.266959, 44.913213], [0.050377, 0.169517, 22.027673], [5.636845, 0.136346, 30.352727], [5.584313, 0.103175, 38.677781], [5.531781, 0.070004, 47.002835], [3.190702, 2.649595, 30.299881], [3.13817, 2.616424, 38.624935], [3.085638, 2.583253, 46.949989], [0.21507, -0.008293, 24.114585], [0.162538, -0.041464, 32.439639], [0.110006, -0.074635, 40.764693], [3.03457, 2.811207, 24.114585], [2.982038, 2.778036, 32.439639], [2.929506, 2.744865, 40.764693], [2.8195, 2.8195, 0.0], [0.188804, -0.024878, 28.277112], [0.136272, -0.058049, 36.602166], [0.08374, -0.09122, 44.92722], [3.008304, 2.794622, 28.277112], [2.955772, 2.761451, 36.602166], [2.90324, 2.72828, 44.92722], [3.009395, -0.02671, 26.299116], [2.956863, -0.059881, 34.62417], [2.904331, -0.093052, 42.949224], [0.286619, 2.848908, 26.219385], [0.234087, 2.815737, 34.544439], [0.181555, 2.782566, 42.869493], [3.059744, 0.010124, 21.930053], [3.007212, -0.023047, 30.255107], [2.95468, -0.056218, 38.580161], [2.902148, -0.089389, 46.905215], [0.090989, 2.740336, 30.334838], [5.677457, 2.707165, 38.659892], [5.624925, 2.673994, 46.984946]]}, "structure_after_relaxing_A": {"symbols": ["O", "O", "O", "O", "O", "O", "O", "O", "O", "O", "O", "O", "O", "O", "O", "O", "O", "O", "O", "O", "O", "O", "O", "O", "O", "O", "O", "O", "O", "O", "O", "O", "O", "Al", "Al", "Al", "Lu", "Lu", "Lu", "Lu", "Lu", "Al", "Al", "Al", "La", "La", "La", "La", "La", "La", "La", "La", "La", "La", "La", "O", "O", "O", "O", "O", "O", "O", "O", "O", "O", "O", "O", "O", "O", "O", "O", "O", "O", "O", "O", "O", "O", "O", "O", "O", "O", "O", "O", "O", "O", "O", "O", "O", "O", "O", "O", "O", "O", "O", "Zr", "Zr", "Zr", "Zr", "Zr", "Zr", "Zr", "Zr", "Zr", "Zr", "Ti", "Ti", "Ti", "Sr", "Sr", "Sr", "Pb", "Pb", "Pb", "Sr", "Sr", "Sr", "Sr", "Pb", "Pb", "Pb"], "cell": [[5.639, 0.0, 0.0], [0.0, 5.639, 0.0], [0.057474, -0.107806, 49.089747]], "positions": [[1.542267, 1.124277, 48.919346], [1.183431, 1.541755, 7.634683], [1.258182, 1.547625, 15.639052], [4.212519, 1.122831, 8.384191], [4.285047, 1.119238, 16.395222], [1.413323, 4.072054, 48.851554], [1.592446, 4.516169, 7.640042], [1.673533, 4.520607, 15.646416], [4.621535, 4.097245, 8.389551], [4.700949, 4.099368, 16.402672], [0.450807, -0.060445, 1.85931], [0.593243, 0.115535, 9.887761], [0.666995, 0.117394, 17.880113], [2.453745, 2.902832, 2.027286], [2.433714, 2.935035, 10.142532], [2.51832, 2.918038, 18.131981], [1.328715, 1.740658, 4.287474], [1.434511, 1.696669, 12.39025], [1.491259, 1.693354, 20.35833], [3.929012, 1.242823, 3.607582], [4.044423, 1.277745, 11.640741], [4.132752, 1.316335, 19.674727], [1.803978, 4.386094, 4.302251], [1.843526, 4.361255, 12.395609], [1.845976, 4.293812, 20.343862], [4.42113, 3.898368, 3.618217], [4.453438, 3.942331, 11.646101], [4.494989, 3.947538, 19.693237], [5.219355, 5.517757, 6.115299], [5.294706, 5.523465, 14.14859], [3.361163, 2.697107, 5.86118], [3.454235, 2.703965, 13.893819], [3.462718, 2.73583, 22.028942], [0.068612, -0.038991, -0.031451], [0.082983, 0.0, 8.012117], [0.159897, 0.00406, 16.017884], [2.902483, 2.8195, 8.012117], [2.982736, 2.822296, 16.019889], [0.03409, 0.019604, 3.969762], [0.124474, -0.0, 12.018175], [0.206551, 0.001185, 19.993501], [2.891968, 2.819928, 3.965698], [2.943974, 2.8195, 12.018175], [2.981524, 2.816038, 20.012555], [2.867348, 5.512395, 1.931642], [2.974924, 5.456486, 10.02875], [3.048612, 5.46868, 18.052202], [5.672037, 2.773132, 1.913319], [0.052033, 2.636986, 10.001542], [0.131003, 2.651659, 18.016937], [2.831664, 0.182183, 5.969581], [2.913025, 0.182514, 14.007601], [0.118662, 3.00963, 5.99731], [0.196916, 3.002014, 14.034808], [0.242548, 2.999278, 21.939126], [1.31608, 1.701052, 23.76629], [1.206919, 1.735667, 32.426124], [1.14963, 1.708138, 40.749252], [4.06537, 1.023084, 24.404583], [4.022501, 1.002049, 32.625446], [3.964339, 0.971638, 40.965994], [4.363914, 1.328952, 0.307146], [1.907268, 4.48891, 23.84489], [1.941574, 4.554024, 32.253832], [1.882591, 4.521861, 40.601139], [4.833211, 3.818532, 24.287861], [4.757157, 3.820405, 32.453154], [4.694342, 3.798034, 40.803563], [4.302912, 4.256156, 0.277296], [0.471691, 5.462157, 26.218322], [0.327231, 5.419726, 34.526551], [0.283957, 5.383451, 42.911884], [2.774384, 2.903475, 26.268096], [2.773374, 2.906477, 34.579397], [2.680095, 2.838754, 42.934806], [1.82465, 1.261442, 28.352288], [1.766826, 1.222771, 36.616173], [1.701173, 1.162156, 45.073794], [4.471944, 1.505999, 28.053952], [4.434575, 1.51694, 36.391529], [4.351928, 1.462755, 44.759182], [1.584044, 4.065864, 28.507722], [1.476969, 4.005961, 36.812803], [1.36007, 3.919666, 45.203773], [4.270985, 4.273124, 28.203289], [4.144717, 4.30013, 36.588159], [4.051881, 4.270405, 44.882787], [-0.185676, -0.148592, 22.120877], [5.616724, 0.101496, 30.357056], [5.584313, 0.103175, 38.677781], [5.467835, -0.199967, 47.130614], [3.229316, 2.664196, 30.307382], [3.13817, 2.616424, 38.624935], [3.125883, 2.684755, 46.946511], [0.183263, 0.023584, 24.130378], [0.162538, -0.041464, 32.439639], [0.107908, -0.064283, 40.804433], [3.066978, 2.82154, 24.091057], [2.982038, 2.778036, 32.439639], [2.925957, 2.746615, 40.771806], [2.857423, 2.739528, -0.088676], [0.201052, -0.00847, 28.287759], [0.136272, -0.058049, 36.602166], [0.06933, -0.060196, 45.050483], [2.994068, 2.787439, 28.261024], [2.955772, 2.761451, 36.602166], [2.941546, 2.730724, 44.944747], [3.016853, -0.043878, 26.347881], [2.956863, -0.059881, 34.62417], [2.897163, -0.070698, 42.982865], [0.247788, 2.900008, 26.273603], [0.234087, 2.815737, 34.544439], [0.192251, 2.830312, 42.910917], [2.985683, 0.161391, 21.962597], [3.018812, -0.027941, 30.265771], [2.95468, -0.056218, 38.580161], [2.874755, -0.157716, 47.006396], [0.0744, 2.763491, 30.355227], [5.677457, 2.707165, 38.659892], [5.804667, 2.871034, 47.042696]]}}, "run_times": ["r²SCAN relaxation of a strained layer in the DFT code, 4 runs (20 atoms): 42 to 158 s each on 16 vCPUs (AMD EPYC, Intel Xeon).", "r²SCAN bands and permittivity of a strained layer in the DFT code, 2 runs (20 atoms): 160 to 365 s each on 16 vCPUs (AMD EPYC, Intel Xeon).", "r²SCAN, HSE06, dielectric-dependent hybrid and spin–orbit levels of a strained layer in the DFT code, 2 runs (20 atoms): 227 to 243 s each on 16 vCPUs (Intel Xeon).", "r²SCAN relaxation of the superlattice (120 atoms): 409 s on 16 vCPUs (Intel Xeon)."]}